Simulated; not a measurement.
{"formula": "SmMnSbO", "space_group": "P4/nmm", "property": "orbital make-up of the electronic states", "method": {"name": "r²SCAN, with Löwdin's projections of the states", "program": "our DFT code", "known_error": "In our tests on 61 crystals, our DFT code and VASP agreed within 0.05 eV on a centre and 1 point on a share nine times in ten, but another choice of orbitals often changes a share by 10 to 60% of itself, and typically moves a centre by 0.1 eV, or by 0.3 for an early metal's d and 0.7 for a metal's p."}, "notes": ["Our DFT code projects the states on free atoms' orbitals, made orthogonal by Löwdin's method, and our own script averages over energy, so counts and shares are approximate.", "A shell's centre is the mean energy of the middle 80% of its filled states, over all its element's atoms, and its marks are the means around their 10% and 90% points. Its count includes its share of the bonds, so a formally empty shell has one too.", "What a shell has below the lowest energy that is counted, as in the 2s bands of N, O and F, is left out, so its count can be short.", "Energies are from the valence-band top, and states are counted down to −12 eV, or −17 for Sb 5s. A shell may have gaps between its marks, so its centre is a mean and needn't be a level. Weight in a distant band can pull a mark far out, and the centre too.", "The shares of the highest filled and the lowest empty state are means over any states that are degenerate with them. Those within 0.3 eV can differ, since a flatter band nearby can outweigh that state.", "The rest of the states lies in shells that aren't named, such as most elements' outer s, or in no orbital, as between the atoms. Most metals' empty p shells aren't projected on, so their neighbours' counts and shares take in part of that weight.", "The d shell of Sm is wide enough to take in part of the neighbours' states, so its weight in the filled states can be too high.", "These states are calculated without spin–orbit coupling, which would split Sb 5p.", "The remaining notes are on the crystal's structure and ground state.", "Sm is calculated as trivalent, with its 4f electrons held in the core, so their moment and levels are left out. Its PAW file is pslibrary's, regenerated with an added f projector that was set by agreement with VASP.", "Sm's empty 4f level may really lie below the conduction band, and narrow the gap.", "The ground state's values with spin–orbit coupling are our DFT code's without it, plus the changes that VASP finds in r²SCAN, since our DFT code can't add it with our PAW files that hold 4f electrons in the core.", "r²SCAN can choose the wrong magnetic order, or give one to a crystal that really has none."], "caution": "The crystal's structure or ground state is in some doubt; see the notes after the results.", "values": {"filled_shells": {"Sm 5d": {"electrons_per_atom": 1.4, "centre_eV": -4.44, "lower_mark_eV": -6.6, "upper_mark_eV": -1.8}, "Mn 3d": {"electrons_per_atom": 5.5, "centre_eV": -3.26, "lower_mark_eV": -4.3, "upper_mark_eV": -1.2}, "Sb 5s": {"electrons_per_atom": 1.7, "centre_eV": -9.54, "lower_mark_eV": -10.3, "upper_mark_eV": -6.0}, "Sb 5p": {"electrons_per_atom": 4.2, "centre_eV": -2.58, "lower_mark_eV": -4.8, "upper_mark_eV": -0.8}, "O 2p": {"electrons_per_atom": 4.9, "centre_eV": -4.41, "lower_mark_eV": -5.3, "upper_mark_eV": -3.2}}, "shares_within_0.3_eV_of_the_valence_band_top_percent": {"Sb 5p": 49, "Mn 3d": 40, "Sm 5d": 5, "O 2p": 2, "the rest": 4}, "shares_within_0.3_eV_of_the_conduction_band_bottom_percent": {"Mn 3d": 61, "Sm 5d": 15, "Sb 5p": 2, "O 2p": 1, "the rest": 20}, "shares_of_the_highest_filled_state_percent": {"Sb 5p": 52, "Mn 3d": 38, "Sm 5d": 4, "O 2p": 3, "the rest": 3}, "shares_of_the_lowest_empty_state_percent": {"Mn 3d": 56, "Sm 5d": 19, "O 2p": 3, "the rest": 21}}, "structure": {"origin_choice": 2, "cell": {"a": 4.135, "c": 9.51}, "sites": [["Sm", "2c", 0.25, 0.25, 0.3866], ["Mn", "2a", 0.75, 0.25, 0], ["Sb", "2c", 0.25, 0.25, 0.8154], ["O", "2b", 0.75, 0.25, 0.5]], "relaxed_in": "r²SCAN", "starting_structure": "a calculated one from the Materials Project"}, "ground_state": {"method": "r²SCAN", "program": "our DFT code", "energy_above_hull_meV_per_atom": 0, "magnetic_order_without_4f_moments": "antiferromagnetic"}, "notes_on_the_results": {"notes": ["The remaining notes are on the crystal's structure and ground state.", "Without a U, the gap in r²SCAN of a compound with moments on an open d shell can be several times too narrow."]}, "run_times": {"this_property": ["Our DFT code, r²SCAN single point with density of states (8 atoms, 147 k-points, 1,176-point k-mesh for the density of states, spin-polarised): 36 s on 16 vCPUs (AMD EPYC)."]}}